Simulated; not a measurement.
{"material": "Pa-3 PdAs₂(110) on P6/mmm NbB₂(10-11)", "family": "joints between two conductors", "design": {"substrate": "NbB2", "film": "PdAs2", "fit": 1}, "method": "One abrupt interface between two stoichiometric slabs in vacuum, at 0 K, with the film strained to the substrate. Each crystal was relaxed beforehand in r²SCAN+rVV10 in VASP. The learned potential PET-MAD ranked its faces and endings, and with D3 chose the arrangement, and but for a ferromagnet set the film's thinning and inner displacements and each slab's far face, which DFT holds as they are. r²SCAN+rVV10 in our DFT code (PAW, 480 eV, dipole correction) relaxed up to 6 Å on each side of the interface, and the same atoms of each slab alone, for up to three pairs of endings. The values are those of the pair with the highest work of separation less what its two cuts cost in the potential.", "check_against_measurements": {"summary": "The works were compared with published values for 30 pairs. The 6 pairs of solid elements, whose values rest on estimated surface energies, were 0.27 J/m² off (root mean square), but the 24 of a metal on a carbide, nitride or boride, mostly measured as liquid drops and then raised by 28% (the median by which the solid metals' calculated surface energies exceed their liquids' measured surface tensions), were 1.3 J/m² too high on average, and their differences hardly beat predicting none (1.15 against 1.26 J/m²). The work functions of 41 faces, nearly all of elements, were 0.31 eV off, and 0.11 eV too low on average. Works between other compounds, and the distance, are unchecked. About a fifth of the library was added after this comparison: most of its magnets, ordered alloys and semimetals, every crystal of over 24 atoms, and those with Pr, Nd or a noble gas.", "properties": {"work of separation": {"bar": "missed, with an error in a change of 1.18 J/m², against a bar of 0.45 and 1.44 for predicting no change", "least_change_taken_as_resolved": "1.45 J/m²"}, "contact potential": {"bar": "missed, with an error in a change of 0.41 eV, against a bar of 0.30 and 0.82 for predicting no change", "least_change_taken_as_resolved": "0.45 eV"}}}, "warnings": ["Nothing tests whether the two crystals would react, or whether this interface could be grown. Other faces, endings or oxygen contents can give very different values."], "substrate": {"formula": "NbB2", "space_group": "P6/mmm", "lattice_lengths_A": [3.098, 3.098, 3.32], "face": "(10-11)", "cells_in_the_ending": 1, "outer_planes_before_relaxing": "B, Nb at 0.3 Å, B at 0.7 Å, B at 2.1 Å", "bare_work_function_eV": 4.42}, "film": {"formula": "PdAs2", "space_group": "Pa-3", "lattice_lengths_A": [6.01, 6.01, 6.01], "face": "(110)", "cells_in_the_ending": 1, "outer_planes_before_relaxing": "As, Pd₂As₂ at 1.0 Å, As₂ at 2.1 Å", "bare_work_function_eV": 4.76}, "fit": "1 cell of PdAs₂(110) on 4 of NbB₂(10-11), with [001] along [1-210], in 52.9 Å² and 108 atoms; the film is strained by +3.1% and +0.4% in the plane and −1.0% along its normal", "values": {"work_of_separation_J_per_m2": 1.94, "shortest_distance_across_A": 2.0, "contact_potential_eV": 0.34}, "standard_errors": {}, "definitions": {"work_of_separation_J_per_m2": "The energy to part the interface into two relaxed slabs, with the film still strained.", "shortest_distance_across_A": "The shortest distance between an atom of the substrate and one of the film.", "contact_potential_eV": "The film's work function less the substrate's, on the bare faces that join."}, "search": ["the learned potential PET-MAD, with D3's dispersion, relaxed 32 placings, and has a work of separation of 2.28 J/m² for this one", "NbB₂ ends, before relaxing and in one cell of its face, in B, Nb at 0.3 Å, B at 0.7 Å, B at 2.1 Å", "PdAs₂ ends, before relaxing and in one cell of its face, in As, Pd₂As₂ at 1.0 Å, As₂ at 2.1 Å"], "other_endings": [], "bonding": "shortest distance across 2.00 Å (As–B, the film's atom first); contacts within 1.17 times their covalent radii and 0.7 Å of both atoms' shortest: As–B 3.8 per nm² at 2.00–2.08 Å, Pd–B 3.8 per nm² at 2.36–2.43 Å, As–Nb 5.7 per nm² at 2.63–2.69 Å, Pd–Nb 3.8 per nm² at 2.85–2.88 Å", "structure": {"cell_A": [[-6.196, 0.0, 0.0], [0.0, -8.537, 0.0], [0.0, 0.0, 38.4]], "symbols": "B Nb B B Nb B B Nb B B Nb B B Nb B B Nb B B Nb B B Nb B B Nb B B Nb B B Nb B B Nb B B Nb B B Nb B B Nb B B Nb B B Nb B B Nb B B Nb B B Nb B B Nb B B Nb B B Nb B B Nb B As Pd Pd As As As As Pd Pd As As As As Pd Pd As As As As Pd Pd As As As As Pd Pd As As As As Pd Pd As As As", "substrate_atoms": 72, "positions_from_the_learned_potential_A": [[-4.65, -2.35, 6.95], [-3.1, -4.15, 7.34], [-3.1, -1.72, 7.35], [-3.1, -0.63, 8.98], [-4.65, -2.46, 9.34], [-4.65, -0.05, 9.67], [-3.1, -3.19, 11.06], [-3.1, -0.78, 11.41], [-4.65, -2.64, 11.76], [-4.65, -1.52, 13.15], [-3.1, -3.38, 13.5], [-3.1, -0.97, 13.85], [-4.65, -4.12, 15.24], [-4.65, -1.71, 15.58], [-3.1, -3.56, 15.95], [-3.13, -2.48, 17.45], [-4.64, -4.3, 17.58], [-4.67, -1.88, 18.05], [-1.55, -2.35, 6.95], [-6.19, -4.15, 7.34], [-6.2, -1.72, 7.35], [-6.2, -0.63, 8.98], [-1.55, -2.46, 9.34], [-1.55, -0.05, 9.67], [-0.0, -3.19, 11.06], [-6.2, -0.78, 11.41], [-1.55, -2.64, 11.76], [-1.55, -1.52, 13.15], [-0.0, -3.38, 13.5], [-0.0, -0.98, 13.84], [-1.55, -4.12, 15.25], [-1.55, -1.7, 15.59], [-0.0, -3.56, 15.95], [-6.19, -2.47, 17.42], [-1.52, -4.31, 17.65], [-1.57, -1.98, 17.98], [-3.1, -6.62, 6.95], [-1.55, -8.41, 7.34], [-1.55, -5.99, 7.35], [-1.55, -4.9, 8.98], [-3.1, -6.73, 9.34], [-3.1, -4.32, 9.67], [-1.55, -7.46, 11.06], [-1.55, -5.04, 11.41], [-3.1, -6.91, 11.76], [-3.1, -5.79, 13.15], [-1.55, -7.65, 13.49], [-1.55, -5.24, 13.85], [-3.1, -8.39, 15.24], [-3.09, -5.97, 15.59], [-1.55, -7.81, 15.93], [-1.53, -6.72, 17.42], [-3.13, -0.04, 17.57], [-3.09, -6.24, 18.03], [-6.19, -6.62, 6.95], [-4.65, -8.41, 7.34], [-4.65, -5.99, 7.35], [-4.65, -4.9, 8.98], [-6.2, -6.73, 9.34], [-6.2, -4.32, 9.67], [-4.65, -7.46, 11.06], [-4.65, -5.04, 11.41], [-6.2, -6.91, 11.76], [-0.0, -5.79, 13.15], [-4.64, -7.65, 13.49], [-4.65, -5.24, 13.85], [-0.0, -8.38, 15.21], [-6.19, -5.98, 15.58], [-4.65, -7.81, 15.9], [-4.65, -6.74, 17.39], [-6.18, -8.53, 17.52], [-6.17, -6.17, 18.04], [-4.74, -6.15, 31.45], [-2.39, -2.85, 30.5], [-2.58, -6.87, 30.52], [-4.69, -3.81, 30.54], [-0.16, -1.99, 30.78], [-0.15, -7.08, 29.83], [-3.21, -0.62, 29.73], [-5.56, -5.0, 28.47], [-5.56, -0.73, 28.7], [-1.66, -4.05, 28.56], [-3.22, -5.9, 28.44], [-1.77, -0.72, 27.74], [-4.82, -2.81, 27.46], [-2.45, -7.17, 26.47], [-2.45, -2.84, 26.5], [-4.82, -8.16, 26.52], [-0.09, -6.23, 26.45], [-0.09, -2.87, 25.5], [-3.18, -5.01, 25.35], [-5.53, -0.75, 24.38], [-5.56, -5.01, 24.37], [-1.7, -8.34, 24.38], [-3.17, -1.74, 24.37], [-1.72, -5.04, 23.42], [-4.8, -7.14, 23.26], [-2.45, -2.9, 22.28], [-2.44, -7.17, 22.28], [-4.85, -3.9, 22.18], [-0.01, -1.91, 22.26], [-0.07, -7.19, 21.33], [-3.16, -0.76, 21.22], [-5.74, -5.13, 20.07], [-5.29, -0.75, 20.12], [-1.74, -4.09, 20.26], [-3.37, -5.85, 20.02], [-1.46, -0.76, 19.55]], "relaxed_positions_A": [[-4.65, -2.35, 6.95], [-3.1, -4.15, 7.34], [-3.1, -1.72, 7.35], [-3.1, -0.63, 8.98], [-4.65, -2.46, 9.34], [-4.65, -0.05, 9.67], [-3.1, -3.19, 11.06], [-3.1, -0.78, 11.41], [-4.65, -2.64, 11.76], [-4.65, -1.52, 13.15], [-3.09, -3.37, 13.49], [-3.1, -0.96, 13.86], [-4.65, -4.08, 15.25], [-4.65, -1.66, 15.58], [-3.1, -3.51, 15.96], [-3.14, -2.42, 17.47], [-4.64, -4.24, 17.59], [-4.67, -1.83, 18.07], [-1.55, -2.35, 6.95], [-6.19, -4.15, 7.34], [-6.2, -1.72, 7.35], [-6.2, -0.63, 8.98], [-1.55, -2.46, 9.34], [-1.55, -0.05, 9.67], [0.0, -3.19, 11.06], [-6.2, -0.78, 11.41], [-1.55, -2.64, 11.76], [-1.55, -1.52, 13.15], [0.0, -3.36, 13.49], [-0.01, -0.96, 13.85], [-1.55, -4.08, 15.25], [-1.56, -1.67, 15.58], [0.0, -3.52, 15.97], [-6.19, -2.42, 17.45], [-1.53, -4.23, 17.64], [-1.57, -1.92, 18.01], [-3.1, -6.62, 6.95], [-1.55, -8.41, 7.34], [-1.55, -5.99, 7.35], [-1.55, -4.9, 8.98], [-3.1, -6.73, 9.34], [-3.1, -4.32, 9.67], [-1.55, -7.46, 11.06], [-1.55, -5.04, 11.41], [-3.1, -6.91, 11.76], [-3.1, -5.79, 13.15], [-1.55, -7.63, 13.48], [-1.55, -5.22, 13.85], [-3.09, -8.35, 15.25], [-3.09, -5.92, 15.59], [-1.55, -7.77, 15.95], [-1.53, -6.66, 17.44], [-3.12, 0.03, 17.6], [-3.09, -6.17, 18.06], [-6.19, -6.62, 6.95], [-4.65, -8.41, 7.34], [-4.65, -5.99, 7.35], [-4.65, -4.9, 8.98], [-6.2, -6.73, 9.34], [-6.2, -4.32, 9.67], [-4.65, -7.46, 11.06], [-4.65, -5.04, 11.41], [-6.2, -6.91, 11.76], [0.0, -5.79, 13.15], [-4.65, -7.63, 13.49], [-4.65, -5.22, 13.86], [-0.0, -8.35, 15.22], [-6.2, -5.93, 15.58], [-4.64, -7.77, 15.92], [-4.65, -6.68, 17.41], [-6.18, -8.47, 17.54], [-6.17, -6.1, 18.05], [-4.76, -6.11, 31.48], [-2.41, -2.81, 30.52], [-2.6, -6.83, 30.55], [-4.71, -3.76, 30.57], [-0.18, -1.94, 30.81], [-0.17, -7.04, 29.85], [-3.23, -0.57, 29.76], [-5.58, -4.95, 28.49], [-5.58, -0.69, 28.73], [-1.67, -4.01, 28.58], [-3.24, -5.85, 28.46], [-1.79, -0.68, 27.76], [-4.84, -2.77, 27.48], [-2.47, -7.13, 26.49], [-2.47, -2.8, 26.52], [-4.84, -8.12, 26.55], [-0.11, -6.18, 26.47], [-0.11, -2.82, 25.53], [-3.2, -4.96, 25.38], [-5.54, -0.71, 24.41], [-5.58, -4.98, 24.4], [-1.7, -8.29, 24.42], [-3.18, -1.68, 24.41], [-1.72, -5.01, 23.45], [-4.82, -7.09, 23.28], [-2.47, -2.87, 22.33], [-2.44, -7.13, 22.32], [-4.87, -3.85, 22.22], [-0.04, -1.87, 22.3], [-0.09, -7.11, 21.32], [-3.14, -0.72, 21.24], [-5.76, -5.01, 20.09], [-5.27, -0.72, 20.15], [-1.79, -4.05, 20.27], [-3.38, -5.84, 20.09], [-1.45, -0.7, 19.58]], "largest_force_eV_per_A": 0.015}, "run_times": ["structure search with the learned potential PET-MAD and D3 (108 atoms): 178 s on 16 vCPUs (AMD EPYC).", "r²SCAN+rVV10 relaxation of a slab in our DFT code, 3 runs (36 to 108 atoms): 45 to 158 s each on 16 vCPUs (AMD EPYC).", "r²SCAN+rVV10 single point of a slab in our DFT code, 3 runs (36 to 108 atoms): 38 to 136 s each on 16 vCPUs (AMD EPYC)."]}